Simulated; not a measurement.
{"reaction": "Zr(OMe)4(py) → Zr(OMe)4 + pyridine", "what": "Loss of py from tetramethoxo(pyridine)zirconium as a neutral molecule, in the gas", "ligands": {"OMe": "methoxo", "py": "pyridine"}, "about": "Each species is calculated as one uncharged molecule in vacuum, in its lowest form found, whatever its form in a real solid, liquid or vapour. Molecules are chosen to fill series, and some have never been made.", "series": ["Loss of py from M(OMe)4(py) as a neutral molecule, in the gas", "Loss of L from Zr(OMe)4L as a neutral molecule, in the gas", "Loss of py from Zr(py)Z4 as a neutral molecule, in the gas"], "method": {"program": "The DFT code, in Gaussian basis sets, with all electrons and scalar relativity (X2C).", "structures": "Shapes, conformers and spins were searched with the learned potential OrbMol-v2. The lowest few of each spin were then relaxed in PBE0-D3(BJ), which also gave the harmonic vibrations. That used x2c-TZVPPall on C and H, and the energies' basis on other atoms.", "energies": "Single points on those structures, each with a search for lower electronic states, in x2c-TZVPPall (quadruple zeta from K on) with added diffuse functions, and with no counterpoise correction. Open shells are unrestricted, and so is a singlet where that lowers it. Each species has the spin that is lowest in ωB97M-V, which is the main method. ωB97M(2) is a double hybrid.", "CCSD(T)": "On restricted Hartree–Fock orbitals, in x2c-TZVPPall, plus MP2's change on going to x2c-QZVPPall with added diffuse functions. Hf to Hg instead have cc-pwCVTZ-PP and cc-pwCVQZ-PP, with core potentials. The valence is correlated, with any shells just under it, and the rest is frozen. It isn't extrapolated to a complete basis.", "thermal_terms": "An ideal gas at 1 bar, of rigid rotors with PBE0-D3(BJ)'s unscaled harmonic vibrations. The entropy of modes under about 100 cm⁻¹ is damped by Grimme's formula. Only one conformer counts, so entropies and free energies of floppy molecules are rough. All the methods share these terms, and the spin–orbit shift.", "charges_and_bond_orders": "Intrinsic charges and spin populations come from the DFT code's own form of intrinsic atomic orbitals, and bond orders are Wiberg–Mayer indices in similar orbitals.", "spin_orbit_coupling": "Its shift is that of self-consistent two-component PBE0, in a triple-zeta basis with spin–orbit core potentials on heavy atoms. A light degenerate radical has its first-order lowering instead, and a free F, Cl or Br atom has its hydride's shift plus that lowering (an atom's from the DFT code's built-in PBE atom)."}, "check_against_measurements": "This reaction counts as unchecked, as the check had too few cases like it. On 25 measured binding enthalpies of neutral ligands (mostly CO on transition metals, and amines and ethers on group 13), ωB97M-V is off by a mean of 13 kJ/mol (12%), and misses the marks that were set beforehand.", "check_of_the_search": "Of 139 random reactions that were searched again, with 2.5 times the effort and other random starts, 0 of 263 species and 2 of 32 saddles came out over 4 kJ/mol lower. The largest fall in a barrier was 41 kJ/mol (13%). The reaction enthalpies moved by a mean of 0.1 kJ/mol (0.04%). That leaves out 1 whose repeat hadn't ended.", "products_less_reactants": {"enthalpy_at_298_K_kJ_per_mol": {"ωB97M-V": 62.0, "PBE0-D3(BJ)": 57.5, "r²SCAN-D4": 62.5, "ωB97M(2)": 62.6, "CCSD(T)": 64.5}, "agreement": "The 5 values agree on its sign. They span 7 kJ/mol, or 11% of ωB97M-V's.", "its_parts_kJ_per_mol": {"ωB97M-V electronic energy": 66.8, "spin–orbit shift": 0.0, "PBE0-D3(BJ) zero-point energy": -4.5, "heating to 298 K": -0.4}, "PBE0-D3(BJ)_entropy_at_298_K_J_per_mol_K": 162, "ωB97M-V_Gibbs_energy_at_1_bar_kJ_per_mol": {"298 K": 14, "500 K": -20, "700 K": -53}, "D3(BJ)_dispersion's_part_of_PBE0's_value_kJ_per_mol": 23.1}, "the_broken_bond_in_PBE0-D3(BJ)": {"ligand": "py", "distances_Å": {"Zr–N": 2.492}, "bond_order": 0.25, "relaxed_force_constant_N_per_m": 64, "ligand's_intrinsic_charge_e": 0.13, "ligand's_Bader_charge_e": 0.05, "electronic_energy_to_part_the_unrelaxed_fragments_kJ_per_mol": 97, "their_relaxation_afterwards_kJ_per_mol": {"the rest": -34, "the ligand": -1}}, "ceilings_on_the_rate": {"method": "A rough ceiling, as no path was searched: the equilibrium constant, times the rate at which the two products would rejoin if every collision of hard spheres 5 Å across did so, and at most kT/h. A barrier to rejoining, a change of spin or the need to line up makes the real rate lower, perhaps by powers of ten. It's the forward rate alone, in the high-pressure limit, so a small molecule at a reactor's pressure can be far slower, and a surface far faster. The rates aren't checked against measurements, and an error of 10 kJ/mol changes one 8-fold at 300 °C. The methods share their entropies, whose error can be tenfold too, and isn't in the spread.", "200 °C": {"log10_of_the_rate_per_s": {"ωB97M-V": 11.4, "PBE0-D3(BJ)": 11.9, "r²SCAN-D4": 11.4, "ωB97M(2)": 11.4, "CCSD(T)": 11.1}, "spread_across_methods_in_powers_of_ten": 0.8, "in_ωB97M-V": {"set_by": "the products' parting", "ΔH_kJ_per_mol": 59, "log10_of_the_prefactor_of_exp(−ΔH/RT)_per_s": 18.0}}, "300 °C": {"log10_of_the_rate_per_s": {"ωB97M-V": 12.6, "PBE0-D3(BJ)": 13.0, "r²SCAN-D4": 12.5, "ωB97M(2)": 12.5, "CCSD(T)": 12.3}, "spread_across_methods_in_powers_of_ten": 0.6, "in_ωB97M-V": {"set_by": "the products' parting", "ΔH_kJ_per_mol": 58, "log10_of_the_prefactor_of_exp(−ΔH/RT)_per_s": 17.8}}, "400 °C": "In every method it's at the cap that kT/h sets, 10^13.1 per s, so the energies don't limit it."}, "species": [{"species": "Zr(OMe)4(py)", "name": "tetramethoxo(pyridine)zirconium", "formula": "C9H17NO4Zr", "spin": "singlet", "starts_relaxed": {"by the learned potential": 56, "by DFT, until clearly higher": 3}, "in_PBE0-D3(BJ)": {"bonds_to_the_centre": [{"ligand": "OMe", "count": 1, "distances_Å": {"Zr–O": 1.934}, "bond_order": 0.95, "relaxed_force_constant_N_per_m": 355, "ligand's_intrinsic_charge_e": -0.39}, {"ligand": "OMe", "count": 2, "distances_Å": {"Zr–O": 1.95}, "bond_order": 0.89, "relaxed_force_constant_N_per_m": 298, "ligand's_intrinsic_charge_e": -0.43}, {"ligand": "OMe", "count": 1, "distances_Å": {"Zr–O": 1.979}, "bond_order": 0.83, "relaxed_force_constant_N_per_m": 262, "ligand's_intrinsic_charge_e": -0.46}, {"ligand": "py", "count": 1, "distances_Å": {"Zr–N": 2.492}, "bond_order": 0.25, "relaxed_force_constant_N_per_m": 64, "ligand's_intrinsic_charge_e": 0.13}], "angles_degrees": {"N–Zr–O": [78, 80, 175], "O–Zr–O": [97, 102, 114, 118]}, "centre's_charge_e": {"intrinsic": 1.59, "Bader": 2.66}, "dipole_moment_D": 4.6, "highest_filled_level_eV": -7.0, "orbital_gap_eV": 5.52, "zero_point_energy_kJ_per_mol": 671.9, "entropy_at_298_K_J_per_mol_K": 643, "strongest_harmonic_infrared_bands_[cm⁻¹,km/mol]": [[512, 330], [1158, 327], [1211, 1300], [2977, 303], [3048, 282]], "atoms_Å": "Zr 0.000 0.000 0.000; C 3.220 -0.580 0.508; O 1.895 -0.308 0.230; H 3.561 -0.019 1.386; H 3.865 -0.306 -0.336; H 3.368 -1.647 0.710; C -1.573 -2.887 0.046; O -0.742 -1.794 0.185; H -1.121 -3.650 -0.598; H -1.777 -3.352 1.019; H -2.538 -2.606 -0.399; C 1.095 1.082 -2.747; O 0.105 0.781 -1.816; H 2.093 0.809 -2.383; H 1.101 2.155 -2.973; H 0.921 0.544 -3.687; C -1.013 2.166 2.258; O -0.415 1.188 1.490; H -0.390 3.067 2.310; H -1.989 2.462 1.846; H -1.177 1.815 3.284; C -3.287 0.161 0.453; C -4.644 0.376 0.300; C -5.097 0.942 -0.881; C -4.174 1.270 -1.859; C -2.833 1.019 -1.622; N -2.397 0.476 -0.488; H -2.885 -0.279 1.358; H -5.327 0.104 1.093; H -6.153 1.125 -1.035; H -4.481 1.713 -2.797; H -2.058 1.250 -2.344"}}, {"species": "Zr(OMe)4", "name": "tetramethoxozirconium", "formula": "C4H12O4Zr", "spin": "singlet", "starts_relaxed": {"by the learned potential": 32, "by DFT, until clearly higher": 1}, "in_PBE0-D3(BJ)": {"bonds_to_the_centre": [{"ligand": "OMe", "count": 4, "distances_Å": {"Zr–O": 1.925}, "bond_order": 0.95, "relaxed_force_constant_N_per_m": 377, "ligand's_intrinsic_charge_e": -0.4}], "angles_degrees": {"O–Zr–O": [109, 110]}, "centre's_charge_e": {"intrinsic": 1.61, "Bader": 2.65}, "dipole_moment_D": 0.03, "highest_filled_level_eV": -7.53, "orbital_gap_eV": 7.26, "zero_point_energy_kJ_per_mol": 433.3, "entropy_at_298_K_J_per_mol_K": 524, "strongest_harmonic_infrared_bands_[cm⁻¹,km/mol]": [[217, 103], [521, 440], [1214, 2109], [3001, 506], [3067, 322]], "atoms_Å": "Zr 0.000 0.000 0.000; C -1.742 -0.353 2.793; O -1.010 -0.211 1.626; H -2.672 -0.900 2.606; H -1.169 -0.903 3.548; H -2.002 0.626 3.211; C -1.536 -1.560 -2.483; O -0.898 -0.911 -1.440; H -0.898 -2.345 -2.902; H -2.468 -2.024 -2.142; H -1.782 -0.857 -3.287; C 3.031 -1.268 0.408; O 1.761 -0.743 0.234; H 3.212 -2.089 -0.294; H 3.156 -1.656 1.424; H 3.796 -0.502 0.240; C 0.242 3.221 -0.722; O 0.145 1.873 -0.421; H 1.284 3.504 -0.905; H -0.339 3.462 -1.619; H -0.137 3.833 0.103"}}, {"species": "pyridine", "name": "pyridine", "formula": "C5H5N", "smiles": "c1ccncc1", "spin": "singlet"}], "run_times": ["search over shapes, conformers and spins, with the learned potential OrbMol-v2, 3 runs (11 to 32 atoms): 12 to 756 s each on 4 vCPUs (AMD EPYC).", "PBE0-D3(BJ) relaxations and vibrations, in the DFT code (32 atoms): 795 s on 16 vCPUs (AMD EPYC).", "single points in four functionals, with PBE0's charges and bond orders, in the DFT code (32 atoms): 306 s on 16 vCPUs (AMD EPYC).", "PBE0-D3(BJ) relaxations and vibrations, in the DFT code (21 atoms): 233 s on 8 vCPUs (AMD EPYC).", "single points in four functionals, with PBE0's charges and bond orders, in the DFT code (21 atoms): 159 s on 8 vCPUs (AMD EPYC).", "PBE0-D3(BJ) relaxations and vibrations, in the DFT code (11 atoms): 23 s on 4 vCPUs (AMD EPYC).", "single points in four functionals, with PBE0's charges and bond orders, in the DFT code (11 atoms): 44 s on 4 vCPUs (AMD EPYC).", "PBE0 single points without and with spin–orbit coupling, in the DFT code (32 atoms): 39 s on 16 vCPUs (AMD EPYC).", "CCSD(T) in a triple-zeta basis, and MP2 in a quadruple-zeta one, in the DFT code (32 atoms): 75 s on one H200.", "PBE0 single points without and with spin–orbit coupling, in the DFT code (21 atoms): 18 s on 8 vCPUs (AMD EPYC).", "CCSD(T) in a triple-zeta basis, and MP2 in a quadruple-zeta one, in the DFT code (21 atoms): 537 s on 32 vCPUs (AMD EPYC).", "PBE0 single points without and with spin–orbit coupling, in the DFT code (11 atoms): 5 s on 4 vCPUs (AMD EPYC).", "CCSD(T) in a triple-zeta basis, and MP2 in a quadruple-zeta one, in the DFT code (11 atoms): 17 s on 16 vCPUs (AMD EPYC).", "PBE0-D3(BJ) single points of the two unrelaxed fragments, in the DFT code (21 atoms): 20 s on 8 vCPUs (AMD EPYC)."]}